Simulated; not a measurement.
{"formula": "Au4GaSb", "space_group": "P-1", "property": "Mössbauer parameters", "of": {"nucleus": "197Au"}, "method": {"name": "r²SCAN", "program": "dft", "known_error": "Those of linear gold(I) were 11 to 38% too small, and those of square-planar gold(III) up to 1.9 mm/s off, most of all where the measured one is near zero."}, "notes": ["Spin–orbit coupling is left out, which can move the gradients at and beside Au and Sb. In our tests it moved some heavy elements' by next to nothing, and Bi's in Bi₂Se₃ by over half.", "Where the asymmetry is near 1, the signs and Vzz's axis say little."], "structure": {"cell": {"a": 4.054, "b": 4.236, "c": 7.433, "alpha": 103.91, "beta": 90.81, "gamma": 105.52}, "sites": [["Au", "2i", 0.2847, 0.4737, 0.8496], ["Au", "2i", 0.3531, 0.024, 0.316], ["Ga", "1a", 0, 0, 0], ["Sb", "1g", 0, 0.5, 0.5]], "relaxed_in": "r²SCAN", "starting_structure": "a calculated one from the Alexandria database"}, "values": {"sites": {"Au1": {"isomer_shift_mm_per_s": null, "quadrupole_splitting_mm_per_s": 1.77, "Vzz_1e21_V_per_m2": 16.3, "asymmetry": 0.41, "Vzz_axis": "at 89° to its shortest bond (to Ga)"}, "Au2": {"isomer_shift_mm_per_s": null, "quadrupole_splitting_mm_per_s": 1.03, "Vzz_1e21_V_per_m2": 8.78, "asymmetry": 0.82, "Vzz_axis": "towards a neighbouring Sb"}}}, "ground_state": {"method": "r²SCAN", "program": "dft", "energy_above_hull_meV_per_atom": 81, "magnetic_order": "none"}, "notes_on_the_results": {"notes": ["The parameters are for atoms at rest. Velocities are for the γ ray of 77.3 keV. The splitting has the sign of eQVzz, for the ground level's tabulated quadrupole moment Q of +547 mb (Stone, IAEA, INDC(NDS)-0833, 2021). A site's number counts its element's sites in the structure's order.", "At Au1 the isomer shift comes out as +2.34 mm/s.", "At Au2 the isomer shift comes out as +2.32 mm/s.", "By Löwdin's projections in the DFT code, Au1's d orbitals hold 9.67 electrons, and dxy + dx²−y² − (dxz + dyz)/2 − dz² is −0.04, with z along the axis of Vzz; Au2's d orbitals hold 9.68 electrons, and dxy + dx²−y² − (dxz + dyz)/2 − dz² is −0.02, with z along the axis of Vzz. These counts move charge from anions to cations, so they compare only between sites with like neighbours, and to about 0.03 electron. A positive imbalance makes Vzz more positive, but uneven p orbitals, which aren't counted, often outweigh it.", "The isomer shift is against a source in Pt, from the density at the nucleus by a straight line that is fitted to the measured shifts of 12 sites. It misses those by nearly a fifth of their range, so the shift isn't given as a value."]}, "run_times": {"this_property": ["r²SCAN single point with electric field gradients (6 atoms, 3,456 k-points): 68 s on 16 vCPUs (Intel Xeon).", "r²SCAN single point with electric field gradients on a coarser k-mesh as a check (6 atoms, 1,638 k-points): 41 s on 16 vCPUs (Intel Xeon).", "r²SCAN single point (6 atoms, 840 k-points): 39 s on 16 vCPUs (Intel Xeon).", "Together these used 39 vCPU-minutes."]}}